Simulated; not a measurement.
{"formula": "Ba2Ag2SeS2", "space_group": "C2/m", "property": "large polarons", "method": {"name": "r²SCAN+rVV10, by Fröhlich's model and Feynman's solution of it, from the band masses, the Born charges and the vibrations at Γ, with the response to a field in r²SCAN", "program": "dft", "known_error": "In our tests on six simple semiconductors and halides, the electrons' coupling lay within 20% of the value that follows from measurements in five (listed by Devreese, arXiv:cond-mat/0004497) and was half of it in CuCl (whose measured phonon we took from memory), and holes, edges of d or f bands and compounds of Pb, Bi or Po weren't tested."}, "notes": ["Spin–orbit coupling is left out. Where an edge is made of the levels of Se, other than s levels, it can change that carrier's mass severalfold, and the other values change with the mass.", "Masses are in electron masses, at the polar phonons' energy from each band edge, and α is the Fröhlich coupling. The model leaves out short-range forces, which can trap a carrier whatever its α.", "Here k is in the reciprocal vectors of the cell that is given.", "The remaining notes are on the crystal's structure and ground state.", "r²SCAN+rVV10 puts Cu's and Ag's filled d levels too high, so such a compound's gap is typically 0.6 to 1.1 eV too narrow, and can close."], "caution": "Some of these results are doubtful; see the notes after them.", "structure": {"cell": {"a": 14.774, "b": 4.441, "c": 6.268, "beta": 107.67}, "sites": [["Ag", "4i", 0.0912, 0, 0.6856], ["Ba", "4i", 0.3402, 0, 0.8073], ["Se", "2a", 0, 0, 0], ["S", "4i", 0.3249, 0, 0.3039]], "relaxed_in": "r²SCAN+rVV10", "starting_structure": "a calculated one from the Alexandria database"}, "values": {"electron_frohlich_coupling": 1.01, "electron_polaron_binding_meV": 27, "electron_polaron_mass_m_e": 0.38, "hole_frohlich_coupling": 1.71, "hole_polaron_binding_meV": 46, "hole_polaron_mass_m_e": 1.3, "mean_longitudinal_polar_phonon_meV": 26}, "ground_state": {"method": "r²SCAN+rVV10", "program": "dft", "energy_above_hull_meV_per_atom": 53, "magnetic_order": "none"}, "notes_on_the_results": {"notes": ["ε∞ is 6.14 and ε₀ is 11.8, and 1/ε∞ − 1/ε₀, as a mean over directions, is 0.0783. The longitudinal polar modes that screen most lie between 19 and 34 meV.", "Electrons, at Γ: the conductivity mass is 0.32, and α uses ⟨√m⟩² = 0.32. Summed over the polar modes, α is 1.01, and with a mean phonon of 26 meV the length √(ħ/2mω) is 21.3 Å. The polaron is bound by 27.1 meV, and its mass is 0.38. Another valley at a point near k = (1, 0.36, 0), 0.09 eV further from the gap, is left out.", "Holes, at the zone-boundary point k = (0, 0, 0.5): the conductivity mass is 0.92, and α uses ⟨√m⟩² = 0.90. Summed over the polar modes, α is 1.71, and with a mean phonon of 26 meV the length √(ħ/2mω) is 12.6 Å. The polaron is bound by 46.2 meV, and its mass is 1.3. With the band's anisotropy, the coupling adds to the polaron's mass, to first order, as α = 1.96 would in a round band. By direction and band, the masses run from about 0.56 to 1.9 or more, so one mass stands for them only roughly. Another valley at the zone-boundary point k = (1, 0, −0.5), 0.15 eV further from the gap, is left out.", "Each band within 0.12 eV of an edge is calculated out to 0.4 Å⁻¹ from it, and interpolated smoothly between the calculated directions. The conductivity mass is from the carriers' mean squared speed in those bands, by Boltzmann's weights. Their kT is set to two fifths of the phonons' energy, so that a parabolic band's current would be carried at that energy.", "For the coupling and the range of masses, a band is taken as a parabola in each direction, which understates α and the polaron's mass where it flattens further out. Where it doesn't reach the phonons' energy, the parabola is fitted where it comes nearest to that, and is rough. In the coupling, a split-off band counts by its Boltzmann factor at 300 K, or is left out if it's over 0.04 eV away and flat in some direction. A polaron's mass is the conductivity mass times the factor that Feynman's whole solution gives for the ellipsoid that best fits its band.", "With so narrow a calculated gap, ε∞ and a light band's mass can be far off, and the polarons' values with them."]}, "run_times": {"this_property": ["r²SCAN+rVV10 finite-difference Γ-point phonons with their ground state (7 atoms, 80 k-points): 37 s on 16 vCPUs (AMD EPYC).", "r²SCAN DFPT permittivity and Born charges with their ground state (7 atoms, 80 k-points, further k-points of its own for the field's response): 32 s on 16 vCPUs (AMD EPYC).", "r²SCAN+rVV10 single point with band energies, 2 runs (7 atoms, 48 k-points, bands at 105 k-points): 9 to 10 s each on 16 vCPUs (Intel Xeon).", "r²SCAN+rVV10 single point with band energies, 6 runs (7 atoms, 48 k-points): from 8 s (bands at 10 k-points) to 10 s (bands at 17 k-points) on 4 vCPUs (Intel Xeon), summing to 51 s.", "Together these used 27 vCPU-minutes."]}}